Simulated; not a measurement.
{"formula": "GaCr(BO3)2", "space_group": "R-3", "property": "refractive index and optical absorption", "method": {"name": "r²SCAN+U by independent particles, moved to HSE06's gap, without excitons, local fields, phonons or spin–orbit coupling", "program": "dft", "known_error": "We have no test on magnets, and in our tests on 54 other crystals with direct gaps over 1.2 eV, it missed the refractive index measured below the gap by 3% on average."}, "notes": ["In a magnet one shift for all transitions is crude, and those within an ion's own shell, which colour many such crystals, are missing.", "The onsets share the error of HSE06's gap. In our tests on 44 magnetic insulators of 3d metals, HSE06 missed the measured gap, mostly an edge of absorption, by 0.7 eV on average, and was usually too wide.", "Coordinates of k are in the reciprocal axes of the conventional cell.", "The remaining notes are on the crystal's structure and ground state.", "In our tests on oxides, the gap in r²SCAN with a U missed measured ones by 0.5 eV on average, and was about as often too wide as too narrow.", "r²SCAN+U can choose the wrong magnetic order, or give one to a crystal that really has none."], "structure": {"cell": {"a": 4.579, "c": 14.253}, "sites": [["Ga", "3a", 0, 0, 0], ["Cr", "3b", 0, 0, 0.5], ["B", "6c", 0, 0, 0.2505], ["O", "18f", 0.0011, 0.3011, 0.7495]], "relaxed_in": "r²SCAN+U (U = 1 eV on Cr)", "starting_structure": "a calculated one from the Alexandria database"}, "values": {"refractive_index_at_long_wavelengths": 1.88, "electronic_permittivity": 3.53, "refractive_index_at_589_nm": 1.9, "refractive_index_at_589_nm_by_polarisation": {"across c": 1.93, "along c": 1.85}, "birefringence_at_long_wavelengths": 0.079, "birefringence_at_589_nm": 0.084, "abbe_number": 48, "onset_of_direct_absorption_at_1_per_μm_eV": 5.15, "onset_above_band_gap_eV": 0.1, "onset_of_direct_absorption_at_10_per_μm_eV": 5.56, "direct_absorption_at_589_nm_per_μm": 0, "efficiency_of_an_ideal_solar_cell_0.5_μm_thick_by_direct_absorption_percent": 0.0}, "ground_state": {"method": "r²SCAN+U", "program": "dft", "energy_above_hull_meV_per_atom": 0, "magnetic_order": "ferromagnetic"}, "notes_on_the_results": {"notes": ["Every transition is moved up by 1.54 eV, which makes the least direct gap 5.09 eV, as in HSE06. The band gap in HSE06 is 5.06 eV, and without phonons nothing is absorbed between the two.", "The transition across r²SCAN+U's least direct gap, at a point near k = (0.19, 0.22, 0.81), is forbidden or nearly so: its Kane energy 2|p|²/m is under 0.01 eV. The first transition at that point whose mean Kane energy is 1 eV or more lies 2.44 eV higher.", "The polarisations' onsets lie close together: their spread, from where one reaches 1 per μm to where all do, is 0.01 eV.", "Up to 12 eV, the mean ε₂, smoothed, has peaks of 1.1 at 5.7 eV, 4.0 at 8.1 eV and 3.3 at 11.1 eV."]}, "run_times": {"this_property": ["HSE06 single point with band energies (10 atoms, 4×4×4 k-mesh, bands at 3 k-points, spin-polarised): 17 s on 16 vCPUs (AMD EPYC).", "r²SCAN+U single point with independent-particle optics, 2 runs (10 atoms, 8×8×8 k-mesh, spin-polarised): 13 s (1 k-point for the optics, 21 empty bands) and 1.8 min (29 empty bands) on 16 vCPUs (AMD EPYC).", "Together these used 37 vCPU-minutes."]}}